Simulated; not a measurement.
{"series": "Permittivity and gap: rutile TiO₂ with n times 2 Al for Ti and 1 O vacancy, in the lowest arrangement found, as a (100) film at −1% biaxial strain", "what_changes": "the share", "about": "These values are gathered from the members' own records, and the series may have further members that aren't given here. A pair of members is compared in the methods that have both. The methods disagree on it if two put it in opposite orders, each by more than any stated margin, and it's otherwise too close to tell if one is within that margin. Signs are counted likewise. A percentage is null where the mean size is within the margin. Agreement between methods doesn't show that they're right.", "quantities": [{"quantity": "1000 over the static permittivity normal to the film", "methods_and_checks": [{"for": ["n = 0"], "about": "DFT in VASP at 0 K, in small ordered cells, from structures that the learned potential PET-MAD proposed. Each functional has its own relaxations. A ferroelectric cell's permittivity is that of one frozen domain. So a dopant or strain that makes it more polar can lower it here, and yet raise it at room temperature, by bringing the Curie point nearer. No such permittivity has a check against measurements. Of the checks against measurements that bear on such cells, r²SCAN+rVV10 passed 1 and missed 3, as the members' records say. Undoped rutile TiO₂ is much too soft here. Its permittivity in r²SCAN+rVV10 is about 270 along a and 440 along c, against a measured 90 and 167 at room temperature, and 115 and 251 at 4 K (Samara and Peercy). So it probably turns polar too readily with strain or dopants. In PBEsol even the stress-free crystal distorts, by its vibration at (½, ½, ¼), which the real one doesn't."}, {"for": ["n = 1 in 16 formula units, Ti₁₄Al₂O₃₁", "n = 1 in 8 formula units, Ti₆Al₂O₁₅"], "about": "DFT in VASP at 0 K, in small ordered cells, from structures that the learned potential PET-MAD proposed. Each functional has its own relaxations. A ferroelectric cell's permittivity is that of one frozen domain. So a dopant or strain that makes it more polar can lower it here, and yet raise it at room temperature, by bringing the Curie point nearer. No such permittivity has a check against measurements. Of the checks against measurements that bear on such cells, r²SCAN+rVV10 passed 1 and missed 4, as the members' records say. It missed the check of changes with doping and alloying. A doped cell is one arrangement in one shape of cell, either of which can decide the sign of a change. Undoped rutile TiO₂ is much too soft here. Its permittivity in r²SCAN+rVV10 is about 270 along a and 440 along c, against a measured 90 and 167 at room temperature, and 115 and 251 at 4 K (Samara and Peercy). So it probably turns polar too readily with strain or dopants. In PBEsol even the stress-free crystal distorts, by its vibration at (½, ½, ¼), which the real one doesn't."}], "members": [{"member": "n = 0", "note": "Its own record lists a doubt.", "r²SCAN+rVV10": 4.2, "LDA": 5.4}, {"member": "n = 1 in 16 formula units, Ti₁₄Al₂O₃₁", "note": "By formal charges, its ions' shifts give a polarisation in µC/cm² of 7.7 in r²SCAN+rVV10, 7.9 in PBEsol and 7.9 in the LDA. Its own record lists a doubt.", "r²SCAN+rVV10": 11.6, "LDA": 13.2}, {"member": "n = 1 in 8 formula units, Ti₆Al₂O₁₅", "note": "As the cell repeats, its added Al atoms form endless sheets of sites under 4.7 Å apart. By formal charges, its ions' shifts give a polarisation in µC/cm² of 11.6 in r²SCAN+rVV10, 12.9 in PBEsol and 10.6 in the LDA.", "r²SCAN+rVV10": 32.9, "LDA": 30.5}], "agreement": {"margin": 0.5, "all methods": {"on_each_member's_sign": {"agree": 3, "disagree": 0}, "on_each_pair's_order": {"agree": 3, "disagree": 0}}, "LDA against r²SCAN+rVV10": {"on_each_member's_sign": {"agree": 3, "disagree": 0}, "on_each_pair's_order": {"agree": 3, "disagree": 0}, "mean_difference": 0.133, "mean_absolute_difference_as_percent_of_the_mean_size": 10.7, "mean_absolute_difference_in_changes_between_members_as_percent_of_their_mean_size": 13.9}}}, {"quantity": "1000 over the mean static permittivity", "methods_and_checks": [{"for": ["n = 0"], "about": "DFT in VASP at 0 K, in small ordered cells, from structures that the learned potential PET-MAD proposed. Each functional has its own relaxations. A ferroelectric cell's permittivity is that of one frozen domain. So a dopant or strain that makes it more polar can lower it here, and yet raise it at room temperature, by bringing the Curie point nearer. No such permittivity has a check against measurements. Of the checks against measurements that bear on such cells, r²SCAN+rVV10 passed 1 and missed 3, as the members' records say. Undoped rutile TiO₂ is much too soft here. Its permittivity in r²SCAN+rVV10 is about 270 along a and 440 along c, against a measured 90 and 167 at room temperature, and 115 and 251 at 4 K (Samara and Peercy). So it probably turns polar too readily with strain or dopants. In PBEsol even the stress-free crystal distorts, by its vibration at (½, ½, ¼), which the real one doesn't."}, {"for": ["n = 1 in 16 formula units, Ti₁₄Al₂O₃₁", "n = 1 in 8 formula units, Ti₆Al₂O₁₅"], "about": "DFT in VASP at 0 K, in small ordered cells, from structures that the learned potential PET-MAD proposed. Each functional has its own relaxations. A ferroelectric cell's permittivity is that of one frozen domain. So a dopant or strain that makes it more polar can lower it here, and yet raise it at room temperature, by bringing the Curie point nearer. No such permittivity has a check against measurements. Of the checks against measurements that bear on such cells, r²SCAN+rVV10 passed 1 and missed 4, as the members' records say. It missed the check of changes with doping and alloying. A doped cell is one arrangement in one shape of cell, either of which can decide the sign of a change. Undoped rutile TiO₂ is much too soft here. Its permittivity in r²SCAN+rVV10 is about 270 along a and 440 along c, against a measured 90 and 167 at room temperature, and 115 and 251 at 4 K (Samara and Peercy). So it probably turns polar too readily with strain or dopants. In PBEsol even the stress-free crystal distorts, by its vibration at (½, ½, ¼), which the real one doesn't."}], "members": [{"member": "n = 0", "note": "Its own record lists a doubt.", "r²SCAN+rVV10": 4.4, "LDA": 5.4}, {"member": "n = 1 in 16 formula units, Ti₁₄Al₂O₃₁", "note": "By formal charges, its ions' shifts give a polarisation in µC/cm² of 7.7 in r²SCAN+rVV10, 7.9 in PBEsol and 7.9 in the LDA. Its own record lists a doubt.", "r²SCAN+rVV10": 7.1, "LDA": 8.3}, {"member": "n = 1 in 8 formula units, Ti₆Al₂O₁₅", "note": "As the cell repeats, its added Al atoms form endless sheets of sites under 4.7 Å apart. By formal charges, its ions' shifts give a polarisation in µC/cm² of 11.6 in r²SCAN+rVV10, 12.9 in PBEsol and 10.6 in the LDA.", "r²SCAN+rVV10": 25.2, "LDA": 24.3}], "agreement": {"margin": 0.4, "all methods": {"on_each_member's_sign": {"agree": 3, "disagree": 0}, "on_each_pair's_order": {"agree": 2, "disagree": 1}}, "LDA against r²SCAN+rVV10": {"on_each_member's_sign": {"agree": 3, "disagree": 0}, "on_each_pair's_order": {"agree": 3, "disagree": 0}, "mean_difference": 0.433, "mean_absolute_difference_as_percent_of_the_mean_size": 8.4, "mean_absolute_difference_in_changes_between_members_as_percent_of_their_mean_size": 10.1}}}, {"quantity": "the permittivity between fields of ±1 MV/cm normal to the film", "methods_and_checks": [{"for": ["n = 0"], "about": "DFT in VASP at 0 K, in small ordered cells, from structures that the learned potential PET-MAD proposed. Each functional has its own relaxations. Of the checks against measurements that bear on such cells, r²SCAN+rVV10 passed none and missed 1, as the members' records say."}, {"for": ["n = 1 in 16 formula units, Ti₁₄Al₂O₃₁", "n = 1 in 8 formula units, Ti₆Al₂O₁₅"], "about": "DFT in VASP at 0 K, in small ordered cells, from structures that the learned potential PET-MAD proposed. Each functional has its own relaxations. Of the checks against measurements that bear on such cells, r²SCAN+rVV10 passed none and missed 1, as the members' records say. A doped cell is one arrangement in one shape of cell, either of which can decide the sign of a change."}], "members": [{"member": "n = 0", "note": "Its own record lists a doubt.", "r²SCAN+rVV10": 198.0, "LDA": 167.0}, {"member": "n = 1 in 16 formula units, Ti₁₄Al₂O₃₁", "note": "Its own record lists a doubt.", "r²SCAN+rVV10": 80.1, "LDA": 72.4}, {"member": "n = 1 in 8 formula units, Ti₆Al₂O₁₅", "note": "As the cell repeats, its added Al atoms form endless sheets of sites under 4.7 Å apart.", "r²SCAN+rVV10": 30.6, "LDA": 33.2}], "agreement": {"margin": 5.0, "all methods": {"on_each_member's_sign": {"agree": 3, "disagree": 0}, "on_each_pair's_order": {"agree": 3, "disagree": 0}}, "LDA against r²SCAN+rVV10": {"on_each_member's_sign": {"agree": 3, "disagree": 0}, "on_each_pair's_order": {"agree": 3, "disagree": 0}, "mean_difference": -12.0, "mean_absolute_difference_as_percent_of_the_mean_size": 13.4, "mean_absolute_difference_in_changes_between_members_as_percent_of_their_mean_size": 20.1}}}, {"quantity": "the gap, in eV", "methods_and_checks": [{"for": ["n = 0"], "about": "DFT in VASP at 0 K, in small ordered cells, from structures that the learned potential PET-MAD proposed. Each functional has its own relaxations, but for the hybrids and any G₀W₀, which are on the r²SCAN+rVV10 structures. Of the checks against measurements that bear on such cells, HSE06 passed 1 and missed none, as the members' records say."}, {"for": ["n = 1 in 16 formula units, Ti₁₄Al₂O₃₁", "n = 1 in 8 formula units, Ti₆Al₂O₁₅"], "about": "DFT in VASP at 0 K, in small ordered cells, from structures that the learned potential PET-MAD proposed. Each functional has its own relaxations, but for the hybrids and any G₀W₀, which are on the r²SCAN+rVV10 structures. Of the checks against measurements that bear on such cells, HSE06 passed 1 and missed none, as the members' records say. A doped cell is one arrangement in one shape of cell, either of which can decide the sign of a change."}], "members": [{"member": "n = 0", "note": "Its own record lists a doubt.", "r²SCAN+rVV10": 2.26, "LDA": 1.9, "HSE06": 3.45, "dielectric-dependent hybrid": 3.06, "G₀W₀": 3.57}, {"member": "n = 1 in 16 formula units, Ti₁₄Al₂O₃₁", "note": "Its own record lists a doubt.", "r²SCAN+rVV10": 2.34, "LDA": 1.95, "HSE06": 3.53, "dielectric-dependent hybrid": 3.33}, {"member": "n = 1 in 8 formula units, Ti₆Al₂O₁₅", "note": "As the cell repeats, its added Al atoms form endless sheets of sites under 4.7 Å apart.", "r²SCAN+rVV10": 2.57, "LDA": 2.14, "HSE06": 3.8, "dielectric-dependent hybrid": 3.78}], "agreement": {"margin": 0.02, "all methods": {"on_each_member's_sign": {"agree": 3, "disagree": 0}, "on_each_pair's_order": {"agree": 3, "disagree": 0}}, "LDA against r²SCAN+rVV10": {"on_each_member's_sign": {"agree": 3, "disagree": 0}, "on_each_pair's_order": {"agree": 3, "disagree": 0}, "mean_difference": -0.393, "mean_absolute_difference_as_percent_of_the_mean_size": 16.5, "mean_absolute_difference_in_changes_between_members_as_percent_of_their_mean_size": 22.6}, "HSE06 against r²SCAN+rVV10": {"on_each_member's_sign": {"agree": 3, "disagree": 0}, "on_each_pair's_order": {"agree": 3, "disagree": 0}, "mean_difference": 1.2, "mean_absolute_difference_as_percent_of_the_mean_size": 50.3, "mean_absolute_difference_in_changes_between_members_as_percent_of_their_mean_size": 12.9}, "dielectric-dependent hybrid against r²SCAN+rVV10": {"on_each_member's_sign": {"agree": 3, "disagree": 0}, "on_each_pair's_order": {"agree": 3, "disagree": 0}, "mean_difference": 1.0, "mean_absolute_difference_as_percent_of_the_mean_size": 41.8, "mean_absolute_difference_in_changes_between_members_as_percent_of_their_mean_size": 132.3}}}]}